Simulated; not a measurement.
{"formula": "Sr2Ag15Zn2", "space_group": "R-3m", "property": "optical response and colour of a metal", "method": {"name": "r²SCAN", "program": "dft", "known_error": "In our tests on 21 metals, its reflectance near 633 nm missed the measured one by 4 percentage points in the median, but by 19 to 28 in copper, TiN and AuAl₂, and in an earlier test by 38 in VN."}, "notes": ["The spectrum is that of independent particles, without local fields or spin–orbit coupling. The free electrons' damping isn't calculated, but taken as 0.1 eV. The transitions between bands are smeared by 0.1 eV, and their lifetimes, which would smooth peaks and dips, are left out.", "A reflectance is a flat surface's at normal incidence, and the colour is that of its mirror reflection in daylight. They and ε are means over polarisations. The film is free-standing and has that mean ε, and the sunlight is AM1.5G. The sphere is far smaller than the wavelength, and a value for a range is a mean over photon energy.", "r²SCAN puts the filled d bands of Ag too high, so any transitions from them begin too low, in a true metal by some tenths of an eV.", "The lowest plasmon is taken as the first energy at which ε₁ rises through zero with an ε₂ under 2, or under 5 if that zero is sharp. The strongest peak of energy loss can lie far higher."], "values": {"unscreened_plasma_energy_of_free_electrons_eV": 5.1, "least_unscreened_plasma_energy_over_polarisations_eV": 4.66, "polarisation_of_plasmon_and_onset": "along c", "lowest_plasmon_eV": 7.23, "interband_onset_eV": null, "reflectance_percent": {"450 nm": 81, "550 nm": 84, "633 nm": 86, "650 nm": 86}, "permittivity_at_633_nm": {"ε1": -17, "ε2": 6.2}, "interband_ε2": {"0.5 eV": 120, "0.75 eV": 75, "1 eV": 33, "1.25 eV": 20, "1.5 eV": 12, "2 eV": 5.6, "3 eV": 1.9, "5 eV": 3.8}, "plasmonic_quality_−ε1/ε2_at_633_nm": 2.8, "colour_CIELAB": {"L*": 94, "a*": 0, "b*": 3, "C*": 3}, "sunlight_absorbed_by_an_opaque_piece_percent": 16, "daylight_through_a_10_nm_film_percent": 45, "width_of_hyperbolic_range_eV": 0.0, "absorption_of_a_small_sphere_in_water_um2_per_um3": {"400 to 700 nm": 36, "700 to 1350 nm": 1.8}, "mean_interband_ε2_from_800_to_2500_nm": 46}, "structure": {"cell": {"a": 9.623, "c": 14.123}, "sites": [["Sr", "6c", 0, 0, 0.3416], ["Ag", "9d", 0.5, 0, 0.5], ["Ag", "18f", 0.2993, 0, 0], ["Ag", "18h", 0.1658, 0.8342, 0.1791], ["Zn", "6c", 0, 0, 0.0936]], "relaxed_in": "r²SCAN", "starting_structure": "a calculated one from the Alexandria database"}, "ground_state": {"method": "r²SCAN", "program": "dft", "energy_above_hull_meV_per_atom": 43, "magnetic_order": "none"}, "notes_on_the_results": {"notes": ["The free electrons' plasma energy is 5.10 eV (4.7 across c and 5.9 along c). The plasmon is given for light polarised along c, where the crystal conducts best. That polarisation's ε₁ first rises through zero at 3.60 eV, but with an ε₂ of 2.5 that is too damped to count as a plasmon. With such a loss a zero counts only if its width is under a fifth of its energy, and this one's width is 1.60 eV. The lowest zero that is sharp, or has little loss, is the plasmon at 7.23 eV. By axis, the lowest plasmons are: 7.45 eV across c and 7.23 eV (a zero at 3.60 eV is too damped) along c.", "Up to 8 eV, the mean ε₂ of the transitions between bands has a local peak of 4.4 at 4.4 eV. For light polarised along c, the ε₂ of the transitions between bands is already over 1 at 0.3 eV, the lowest energy that is looked at, so no onset is given. But it falls under 1 higher up. Counting only energies below 5 eV, it stays there longest from 2.92 eV, and that stretch ends at 3.28 eV. A clear window, in which it stays under 1 just above the plasmon, is looked for only where the plasmon lies under 5 eV.", "At 633 nm, depending on the polarisation, it reflects 83% across c and 92% along c, a contrast of 10 points by the unrounded values.", "Between 0.5 and 5 eV, a small sphere of it in water absorbs with its most prominent peak at 3.13 eV, where its cross-section for each volume is 202 μm² per μm³ and ε is −3.4 + 1.0i for the polarisation that absorbs most. The sphere's plasmon needs ε₁ near −3.5 and a small ε₂.", "From 3.60 eV to 4.02 eV, ε₁ is negative for one polarisation and positive for another, and that is the widest of several such stretches. But to count as hyperbolic it has to be larger in size than ε₂ in both, and no such range is 0.05 eV wide. Within that stretch it comes nearest at 3.72 eV, where ε is −0.56 + 3.3i across c and 0.23 + 3.2i along c."]}, "run_times": {"this_property": ["r²SCAN single point with independent-particle optics (19 atoms, 175 k-points, 285 bands, k·p interpolation between the k-points): 5.7 min on 4 vCPUs (Intel Xeon)."]}}